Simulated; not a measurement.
{"formula": "Pt3B2", "space_group": "R-3c", "property": "plasma frequency and Fermi velocity", "method": {"name": "r²SCAN", "program": "The DFT code and BoltzTraP2 26.3.1", "known_error": "In our tests on 28 metals, its plasma frequencies missed the measured ones by 13% in the median and were mostly too high, most of all in the magnets Fe and FeSn, at 1.7 and 2.6 times the measured."}, "notes": ["BoltzTraP2 interpolated the bands from 489 irreducible k-points. The sums over the Fermi surface are at 300 K, without spin–orbit coupling. The plasma frequency is Drude's, unscreened. All electrons are taken to have one mean free path λ, which isn't calculated. Correlations that make electrons heavier are left out."], "values": {"plasma_frequency_eV": 4.95, "rms_fermi_velocity_1e5_m_per_s": 9.49, "resistivity_times_mean_free_path_1e-16_ohm_m2": 19.7, "lowest_plasma_frequency_eV": 4.95, "highest_plasma_frequency_eV": 4.97, "resistivity_times_mean_free_path_along_best_axis_1e-16_ohm_m2": 17.8, "resistivity_times_mean_free_path_along_worst_axis_1e-16_ohm_m2": 20.8}, "structure": {"cell": {"a": 5.91, "c": 12.185}, "sites": [["Pt", "18e", 0.3245, 0, 0.25], ["B", "12c", 0, 0, 0.1509]], "relaxed_in": "r²SCAN", "starting_structure": "a calculated one from the Alexandria database"}, "ground_state": {"method": "r²SCAN", "program": "dft", "energy_above_hull_meV_per_atom": 10, "magnetic_order": "none"}, "notes_on_the_results": {"notes": ["The plasma frequency is 4.95 eV in the ab plane and 4.97 along c, with a root mean square of 4.95. On their own k-mesh, these sums have 0.13 states per eV and atom at the Fermi level.", "The resistivity times λ is 20.8 × 10⁻¹⁶ Ω m² in the ab plane and 17.8 along c, with a harmonic mean of 19.7."]}, "run_times": {"this_property": ["r²SCAN single point with band energies (10 atoms, 500 k-points, bands at 77 k-points): 14 s on 4 vCPUs (AMD EPYC).", "r²SCAN single point with band energies, 4 runs (10 atoms, 500 k-points): from 9 s (bands at 231 k-points) to 11 s (bands at 320 k-points) on 16 vCPUs (AMD EPYC), summing to 42 s.", "BoltzTraP2, band interpolation and Boltzmann transport, 3 runs (10 atoms, 4 bands): from 8 s (77 irreducible k-points) to 9 s (489 irreducible k-points) on 4 vCPUs (AMD EPYC), summing to 26 s.", "Together these used 14 vCPU-minutes."]}}